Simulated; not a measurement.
{"material": "amorphous Hf₅₅Al₄₅ oxide", "family": "amorphous high-κ oxides", "design": {"base": "Al", "second": "Hf", "second_percent": 55, "third": null, "third_percent": 0, "fourth": null, "fourth_percent": 0, "nitrogen": 0}, "nominal_atomic_percent": {"Al": 16.22, "Hf": 19.82, "O": 63.96}, "method": "One cell of this glass, which learned potentials quenched from the melt and DFT then relaxed. One cell's values scatter about the glass's. Springs kept the hot anions from pairing. So fast a quench leaves more disorder than a real glass has, and the composition may really crystallise or unmix. VASP then calculated the cells in r²SCAN+rVV10 at one k-point, without spin. A cell counts as relaxed if no force is over 0.15 eV/Å. A learned potential proposes how the ions follow a strain or a field, and directions in which it slides are pinned. That can leave one cell's modulus a fifth too high. The moduli are Voigt's averages, an upper bound. Neighbours are counted within 1.32 times the cation's usual distance to its three nearest anions, and their means are over the cations. The mean bond length averages each kind of bond's median. The formation energy is from the elements' crystals and molecules, whose runs had their own cutoff and k-meshes, with no correction. The electrons' responses are plain r²SCAN's. The spectrum is of independent electrons on a finer mesh, with the empty bands raised by HSE06's shift. Tauc's line is fitted where α is 30,000 to 200,000 per cm, and no gap is given where it ends well below the cells' lowest transitions. The index is at 633 nm, from ε∞ in a finite field, with that spectrum's dispersion.", "check_against_measurements": {"summary": "Against measurements on dense films and bulk glasses of oxides and oxynitrides, this method's mean error, and its root-mean-square error in a change, were: density 1% low and 5% (45 cases); Young's modulus 18% low and 21% (29 cases); index 1% high and 3% (34 cases); dielectric constant κ 3% low and 37% (76 cases); Tauc gap 13% low and 23% (31 cases, and 1 with no value). Over amorphous materials of all sorts, they were 1% high and 2% for 50 bond lengths, and 1% high and 13% for 53 coordination numbers. No formation energy or thermal conductivity was compared.", "properties": {"density": {"bar": "met", "least_change_taken_as_resolved": "12%"}, "Young's modulus": {"bar": "missed, with an error in a change of 21% (23% among films), against a bar of 11% and 64% for predicting no change", "least_change_taken_as_resolved": "26%"}, "refractive index": {"bar": "missed, with an error in a change of 4.1% among films, against a bar of 3.5% and 19% for predicting no change", "least_change_taken_as_resolved": "7%"}, "dielectric constant κ": {"bar": "missed, with an error in a change of 37% (45% among films), against a bar of 15% and 90% for predicting no change", "least_change_taken_as_resolved": "57%"}, "Tauc gap": {"bar": "missed, with an error in a change of 23%, against a bar of 9% and 39% for predicting no change", "least_change_taken_as_resolved": "26%"}, "mean bond length": {"bar": "missed, with an error in a change of 2.7% among films, against a bar of 2% and 22% for predicting no change", "least_change_taken_as_resolved": "4%"}, "mean coordination number": {"bar": "missed, with an error in a change of 13% (15% among films), against a bar of 10% and 69% for predicting no change", "least_change_taken_as_resolved": "17%"}}}, "atoms_in_the_cell": {"Al": 16, "Hf": 20, "O": 64}, "density_g_per_cm3": 7.331, "youngs_modulus_gpa": 151.741, "mean_coordination": 5.583, "mean_bond_length_angstrom": 1.999, "formation_energy_ev_per_atom": -3.528, "static_dielectric_constant": 15.758, "refractive_index": 1.958, "tauc_gap_ev": 5.81, "bulk_modulus_gpa": 160.406, "shear_modulus_gpa": 56.521, "electronic_dielectric_constant": 3.742, "hse06_gap_between_levels_at_gamma_ev": 5.696, "failures": [], "structure_from_the_learned_potential": {"cubic_cell_side_angstrom": 10.453, "positions_angstrom": {"Al": [[5.423, 5.943, 7.554], [8.825, 5.858, 7.01], [7.483, 2.91, 7.046], [6.168, 1.794, 9.828], [1.808, 9.381, 0.691], [5.457, 0.955, 3.534], [3.508, 1.367, 1.224], [10.093, 6.467, 9.852], [7.092, 7.484, 5.17], [4.143, 8.552, 2.275], [2.618, 8.754, 8.483], [1.456, 5.857, 6.941], [0.161, 3.304, 6.653], [10.284, 7.884, 5.593], [6.763, 4.496, 4.472], [7.105, 9.5, 3.297]], "Hf": [[7.137, 4.592, 9.817], [0.128, 1.231, 9.119], [5.144, 0.327, 7.017], [4.202, 3.216, 5.569], [1.158, 2.461, 3.421], [3.13, 5.611, 3.476], [5.658, 8.81, 9.629], [9.652, 4.995, 3.99], [1.662, 0.184, 6.247], [5.19, 3.823, 1.601], [3.512, 7.766, 5.702], [7.653, 6.941, 1.548], [3.435, 3.084, 8.593], [0.575, 7.086, 2.105], [1.133, 3.702, 0.334], [10.385, 9.859, 3.607], [8.819, 9.726, 0.192], [8.225, 9.876, 6.847], [3.521, 6.279, 0.04], [8.472, 2.222, 2.107]], "O": [[1.163, 9.045, 2.294], [5.141, 4.723, 10.024], [2.611, 4.655, 9.603], [9.965, 9.819, 5.673], [1.55, 4.142, 7.265], [8.591, 7.691, 6.466], [6.43, 9.325, 7.709], [7.35, 1.183, 6.685], [2.797, 3.505, 4.169], [0.11, 3.398, 4.879], [4.368, 4.474, 7.247], [4.796, 6.996, 8.868], [5.147, 1.84, 8.26], [4.968, 7.789, 0.883], [6.566, 5.339, 1.485], [7.851, 5.777, 5.069], [4.095, 9.748, 8.684], [2.725, 5.905, 5.463], [8.595, 9.424, 2.263], [4.445, 2.314, 0.058], [10.272, 3.508, 2.127], [8.959, 3.956, 6.889], [3.448, 4.773, 1.59], [6.874, 2.879, 0.783], [2.717, 7.106, 1.879], [5.307, 9.734, 3.011], [5.524, 7.007, 6.083], [6.947, 7.624, 3.316], [1.584, 0.654, 4.232], [6.33, 3.581, 5.876], [9.994, 7.841, 3.865], [10.181, 3.175, 9.586], [9.096, 10.176, 8.638], [6.521, 0.126, 10.264], [1.532, 8.552, 5.463], [1.122, 5.535, 3.315], [2.486, 7.263, 7.519], [7.148, 5.582, 7.947], [0.505, 10.333, 0.117], [3.094, 1.93, 6.754], [9.22, 6.06, 2.35], [5.027, 1.378, 5.161], [3.607, 9.748, 6.16], [2.021, 2.238, 1.592], [2.34, 8.066, 10.066], [7.162, 9.325, 5.083], [8.577, 5.761, 10.321], [9.849, 1.25, 3.197], [3.34, 10.062, 1.284], [5.134, 4.554, 3.748], [0.837, 5.743, 0.488], [4.009, 7.533, 3.797], [0.266, 1.603, 7.064], [7.163, 0.977, 3.147], [10.287, 6.272, 8.146], [9.983, 7.925, 0.427], [7.99, 3.753, 3.479], [1.415, 9.954, 8.087], [10.42, 6.044, 5.78], [8.97, 1.274, 0.425], [4.576, 2.017, 2.508], [1.986, 2.037, 9.489], [7.306, 2.867, 8.806], [7.458, 8.173, 10.369]]}}, "structure_relaxed_by_dft": {"cubic_cell_side_angstrom": 10.441, "positions_angstrom": {"Al": [[5.419, 5.93, 7.551], [8.809, 5.843, 7.0], [7.471, 2.9, 7.032], [6.158, 1.798, 9.809], [1.8, 9.37, 0.691], [5.456, 0.95, 3.527], [3.507, 1.36, 1.216], [10.086, 6.461, 9.838], [7.074, 7.474, 5.178], [4.139, 8.529, 2.272], [2.626, 8.746, 8.471], [1.461, 5.845, 6.934], [0.159, 3.297, 6.639], [10.272, 7.875, 5.595], [6.749, 4.494, 4.467], [7.096, 9.476, 3.302]], "Hf": [[7.139, 4.579, 9.816], [0.117, 1.244, 9.119], [5.165, 0.319, 7.01], [4.194, 3.213, 5.554], [1.154, 2.456, 3.412], [3.118, 5.602, 3.466], [5.66, 8.802, 9.622], [9.64, 4.995, 3.982], [1.682, 0.206, 6.257], [5.172, 3.813, 1.588], [3.497, 7.758, 5.694], [7.623, 6.944, 1.538], [3.429, 3.099, 8.578], [0.56, 7.085, 2.102], [1.143, 3.707, 0.341], [10.386, 9.852, 3.622], [8.822, 9.719, 0.196], [8.23, 9.856, 6.853], [3.515, 6.279, 0.028], [8.465, 2.228, 2.104]], "O": [[1.159, 9.041, 2.295], [5.133, 4.694, 9.984], [2.601, 4.667, 9.584], [9.954, 9.807, 5.677], [1.554, 4.128, 7.251], [8.582, 7.679, 6.465], [6.439, 9.297, 7.712], [7.339, 1.171, 6.678], [2.788, 3.502, 4.149], [0.106, 3.391, 4.87], [4.358, 4.477, 7.231], [4.792, 6.987, 8.86], [5.138, 1.844, 8.24], [4.991, 7.767, 0.895], [6.541, 5.331, 1.46], [7.841, 5.767, 5.077], [4.099, 9.742, 8.679], [2.718, 5.893, 5.456], [8.574, 9.387, 2.257], [4.439, 2.315, 0.054], [10.258, 3.514, 2.134], [8.946, 3.948, 6.874], [3.433, 4.771, 1.575], [6.867, 2.874, 0.776], [2.72, 7.112, 1.875], [5.3, 9.715, 3.005], [5.515, 6.996, 6.088], [6.93, 7.601, 3.332], [1.58, 0.659, 4.247], [6.318, 3.572, 5.869], [9.981, 7.831, 3.866], [10.164, 3.2, 9.586], [9.095, 10.164, 8.634], [6.506, 0.131, 10.251], [1.531, 8.547, 5.454], [1.114, 5.535, 3.31], [2.483, 7.25, 7.517], [7.144, 5.57, 7.939], [0.503, 10.335, 0.128], [3.076, 1.929, 6.738], [9.19, 6.066, 2.351], [5.017, 1.372, 5.151], [3.616, 9.733, 6.164], [2.03, 2.239, 1.591], [2.348, 8.063, 10.055], [7.14, 9.315, 5.091], [8.567, 5.774, 10.321], [9.847, 1.241, 3.169], [3.337, 10.043, 1.282], [5.121, 4.541, 3.746], [0.832, 5.738, 0.492], [4.009, 7.518, 3.797], [0.254, 1.603, 7.064], [7.164, 0.967, 3.135], [10.271, 6.254, 8.134], [10.002, 7.927, 0.412], [7.969, 3.755, 3.465], [1.417, 9.942, 8.084], [10.412, 6.036, 5.769], [8.964, 1.285, 0.414], [4.578, 2.01, 2.499], [1.978, 2.053, 9.483], [7.3, 2.856, 8.79], [7.469, 8.168, 10.336]]}}, "run_times": ["melt and quench on the learned potential PET-MAD-S 1.6, 4 runs (97 to 100 atoms): 4,028 to 4,944 s each on 4 vCPUs (AMD EPYC, Intel Xeon).", "r²SCAN+rVV10 relaxation in VASP, 6 runs (97 to 100 atoms): 232 to 399 s each on 16 vCPUs (AMD EPYC, Intel Xeon).", "r²SCAN response to a field in VASP, 4 runs (97 to 100 atoms): 766 to 1,595 s each on 16 vCPUs (AMD EPYC, Intel Xeon).", "r²SCAN+rVV10 force constants in VASP, 4 runs (97 to 100 atoms): 550 to 874 s each on 16 vCPUs (AMD EPYC, Intel Xeon).", "r²SCAN+rVV10 elastic constants in VASP, 6 runs (97 to 100 atoms): 650 to 1,843 s each on 16 vCPUs (AMD EPYC, Intel Xeon).", "HSE06 levels in VASP, 4 runs (97 to 100 atoms): 132 to 432 s each on 16 vCPUs (AMD EPYC, Intel Xeon).", "r²SCAN optical spectrum in VASP, 4 runs (97 to 100 atoms): 400 to 809 s each on 16 vCPUs (AMD EPYC, Intel Xeon).", "melt and quench on the learned potential PET-MAD-S 1.6 (with VASP's single points, to correct its pressure), 2 runs (97 to 100 atoms): 3,298 to 6,639 s each on 4 vCPUs (AMD EPYC, Intel Xeon)."]}